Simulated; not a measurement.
{"formula": "RaPu(PO4)2", "space_group": "C2/c", "property": "orbital make-up of the electronic states", "method": {"name": "r²SCAN+U (U = 1 eV on Pu), with Löwdin's projections of the states", "program": "dft", "known_error": "We haven't tested it with a U on an f shell, and without a U another choice of orbitals often changes a share by 10 to 60% of itself, and typically moves a centre by 0.1 eV, or by 0.3 for an early metal's d and 0.7 for a metal's p."}, "notes": ["The DFT code projects the states on free atoms' orbitals, made orthogonal by Löwdin's method, and our own script averages over energy, so counts and shares are approximate.", "A shell's centre is the mean energy of the middle 80% of its filled states, over all its element's atoms, and its marks are the means around their 10% and 90% points. Its count includes its share of the bonds, so a formally empty shell has one too.", "What a shell has below the lowest energy that is counted, as in the 2s bands of N, O and F, is left out, so its count can be short.", "Energies are from the valence-band top, and states are counted down to −12 eV. A shell may have gaps between its marks, so its centre is a mean and needn't be a level. Weight in a distant band can pull a mark far out, and the centre too.", "The U lowers the filled states of the shell that it acts on and raises the empty ones, so these figures depend on its size.", "In reality the 5f states of Pu are much changed by spin–orbit coupling and by correlation, which are left out, so their figures are only a rough guide.", "The shares of the highest filled and the lowest empty state are means over any states that are degenerate with them. Those within 0.3 eV can differ, since a flatter band nearby can outweigh that state.", "The rest of the states lies in shells that aren't named, such as most elements' outer s, or in no orbital, as between the atoms. Most metals' empty p shells aren't projected on, so their neighbours' counts and shares take in part of that weight.", "The empty d shell of Ra is projected on for the shares, and not for the counts.", "The d shells of Ra and Pu are wide enough to take in part of the neighbours' states, so their weight in the filled states can be too high.", "The remaining notes are on the crystal's structure and ground state.", "Nearly all the compounds of Ra from which the hull is built are copies of like elements' compounds, so a missing competing phase is likelier than usual.", "r²SCAN+U can choose the wrong magnetic order, or give one to a crystal that really has none."], "caution": "The crystal's structure or ground state is in some doubt; see the notes after the results.", "values": {"filled_shells": {"Pu 6d": {"electrons_per_atom": 1.4, "centre_eV": -3.76, "lower_mark_eV": -6.6, "upper_mark_eV": -1.2}, "Pu 5f": {"electrons_per_atom": 4.7, "centre_eV": -1.29, "lower_mark_eV": -2.9, "upper_mark_eV": -0.3}, "P 3p": {"electrons_per_atom": 1.0, "centre_eV": -4.84, "lower_mark_eV": -5.4, "upper_mark_eV": -3.2}, "O 2p": {"electrons_per_atom": 5.0, "centre_eV": -2.48, "lower_mark_eV": -5.7, "upper_mark_eV": -0.4}}, "shares_within_0.3_eV_of_the_valence_band_top_percent": {"O 2p": 83, "Pu 5f": 14, "Ra 6d": 1, "the rest": 2}, "shares_within_0.3_eV_of_the_conduction_band_bottom_percent": {"Pu 5f": 89, "O 2p": 8, "Pu 6d": 1, "the rest": 2}, "shares_of_the_highest_filled_state_percent": {"O 2p": 82, "Pu 5f": 15, "the rest": 2}, "shares_of_the_lowest_empty_state_percent": {"Pu 5f": 92, "O 2p": 5, "the rest": 2}, "other_spins_edge_below_the_valence_band_top_eV": 0.09, "other_spins_edge_above_the_conduction_band_bottom_eV": 0.98, "top_and_bottom_have_opposite_spins": false}, "structure": {"cell": {"a": 13.084, "b": 5.363, "c": 9.407, "beta": 102.61}, "sites": [["Ra", "4c", 0.25, 0.25, 0], ["Pu", "4e", 0, 0.1784, 0.25], ["P", "8f", 0.088, 0.2614, 0.6126], ["O", "8f", 0.0273, 0.1832, 0.9074], ["O", "8f", 0.1083, 0.4824, 0.1861], ["O", "8f", 0.1211, 0.2761, 0.465], ["O", "8f", 0.1488, 0.0503, 0.7074]], "relaxed_in": "r²SCAN+U (U = 1 eV on Pu)", "starting_structure": "a guess, made by putting other elements into another crystal's structure, with its cell estimated from like compounds, by learned potentials and a fit to DFT's volumes"}, "ground_state": {"method": "r²SCAN+U", "program": "dft", "energy_above_hull_meV_per_atom": 0, "magnetic_order": "ferromagnetic", "kind_of_order_is_decided_in_this_method": false}, "notes_on_the_results": {"notes": ["The remaining notes are on the crystal's structure and ground state.", "The ground state's moments on plutonium are the spins alone, without the orbital moments that spin–orbit coupling brings. The real moments on plutonium, and their order, may be quite different, or they may vanish.", "The magnetic order is undecided, since the lowest states are too close to rank with confidence.", "The gap depends on the order: in r²SCAN+U and on the same k-points, another state, with opposed spins and no net moment, has a gap that is 0.10 eV wider.", "The electrons with a U may settle in several states, and this is the lowest that a search found in this cell."]}, "run_times": {"this_property": ["r²SCAN+U single point with density of states, 2 runs (24 atoms, 75 k-points, 726-point k-mesh for the density of states, spin-polarised): 3.1 to 3.2 min each on 16 vCPUs (Intel Xeon).", "Of these, the runs added for the analysis of the shells (methods run: r²SCAN+U) used 50 vCPU-minutes.", "Of these, the runs added for the analysis of the band edges (methods run: r²SCAN+U) used 51 vCPU-minutes.", "A calculation may also rest on runs that weren't added for it."]}}